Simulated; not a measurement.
{"formula": "Ba4SbS2", "space_group": "Cmcm", "property": "band gap", "method": {"name": "HSE06, without phonons or spin–orbit coupling", "program": "dft", "known_error": "We have no test on such magnets, and in our tests on 44 magnetic insulators of 3d metals HSE06 missed the measured gap by 0.7 eV on average."}, "notes": ["The least direct gap is taken within one spin.", "HSE06 with spin–orbit coupling isn't set up here for magnets.", "Spin–orbit coupling, which is left out, may change this gap.", "Coordinates of k are in the reciprocal axes of the conventional cell.", "The remaining notes are on the crystal's structure and ground state.", "r²SCAN+rVV10 can give a metal moments that are too large, or that the real one lacks, and can choose the wrong order."], "caution": "The crystal's structure or ground state is in some doubt; see the notes after the results.", "structure": {"cell": {"a": 4.71, "b": 14.916, "c": 15.276}, "sites": [["Ba", "4a", 0, 0, 0], ["Ba", "4c", 0, 0.4435, 0.25], ["Ba", "8f", 0, 0.2686, 0.6209], ["Sb", "4c", 0, 0.1143, 0.25], ["S", "8f", 0, 0.3671, 0.0563]], "relaxed_in": "r²SCAN+rVV10", "starting_structure": "a calculated one from the Alexandria database"}, "values": {"band_gap_eV": 0.08, "gap_type": "between opposite spins", "valence_top_at": "zone-boundary point k = (0, 1, 0)", "conduction_bottom_at": "zone-boundary point k = (0, 1, 0)", "least_direct_gap_eV": 0.36, "least_direct_gap_at": "zone-boundary point k = (0.5, 0.5, 0)", "band_gap_with_spin_orbit_eV": null}, "ground_state": {"method": "r²SCAN+rVV10", "program": "dft", "energy_above_hull_meV_per_atom": 53, "band_gap_eV": 0.0, "band_gap_with_spin_orbit_eV": 0.0, "magnetic_order": "ferromagnetic", "kind_of_order_is_decided_in_this_method": false}, "notes_on_the_results": {"notes": ["The valence top is in the majority spin, and the conduction bottom in the other.", "The remaining notes are on the crystal's structure and ground state.", "The magnetic order is undecided, since a rougher run with opposed spins, which are slight within the atomic spheres, ended near or below parallel spins and wasn't followed up.", "The ground state's bands, in r²SCAN+rVV10, touch or overlap only slightly, and that functional can close a real gap."]}, "run_times": {"this_property": ["HSE06 single point with band energies, 2 runs (14 atoms, 48 k-points, spin-polarised): 65 s (bands at 2 k-points) and 65 s (bands at 5 k-points) on 32 vCPUs (AMD EPYC)."]}}